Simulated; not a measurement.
{"formula": "Sr5In4Ga", "space_group": "P4/mmm", "property": "Bader charges", "method": {"name": "r²SCAN, with Bader's analysis of the density", "program": "our DFT code", "known_error": "In our tests on over 100 crystals, our DFT code's and VASP's mean charges of an element differed by 0.01 e in the median, and by about 0.3 e at most, in perchlorates, where our DFT code's match a calculation with all the electrons."}, "notes": ["A Bader charge is not an oxidation state: in a salt it's usually smaller, and in an alloy it also counts how the atoms share the space.", "Our own script averages the atoms' charges, and gives any maximum of the density on a bond between two like atoms of a non-metal or metalloid to those atoms.", "Electrons between the atoms, as in an electride, count as an atom's unless the density has a maximum there."], "values": {"mean_charges_e": {"Sr": 1.28, "In": -1.26, "Ga": -1.33}, "mean_basin_volumes_Å3": {"Sr": 21.7, "In": 44.3, "Ga": 39.4}}, "structure": {"cell": {"a": 4.01, "c": 20.227}, "sites": [["Sr", "1a", 0, 0, 0], ["Sr", "2g", 0, 0, 0.2038], ["Sr", "2g", 0, 0, 0.4075], ["In", "2h", 0.5, 0.5, 0.1018], ["In", "2h", 0.5, 0.5, 0.3054], ["Ga", "1d", 0.5, 0.5, 0.5]], "relaxed_in": "r²SCAN", "starting_structure": "a calculated one from the Alexandria database"}, "ground_state": {"method": "r²SCAN", "program": "our DFT code", "energy_above_hull_meV_per_atom": 45, "magnetic_order": "none"}, "run_times": {"this_property": ["Our DFT code, r²SCAN single point with Bader charges (10 atoms, 288 k-points): 32 s on 4 vCPUs (AMD EPYC)."]}}